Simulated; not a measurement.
{"material": "amorphous Ge₃₅Sb₃₂Te₃₃", "family": "selector and phase-change alloys", "design": {"base": "Ge", "second": "Te", "second_percent": 33, "third": "Sb", "third_percent": 32, "fourth": null, "fourth_percent": 0}, "nominal_atomic_percent": {"Ge": 35.0, "Sb": 32.0, "Te": 33.0}, "method": "One cell of this glass, which learned potentials quenched from the melt and DFT then relaxed. One cell's values scatter about the glass's. The melts were cooled under a load, which was chosen to bring six trial glasses near their measured densities. So fast a quench leaves more disorder than a real glass has, and the composition may really crystallise or unmix. VASP then calculated the cells in r²SCAN+rVV10 at one k-point, without spin. A cell counts as relaxed if no force is over 0.15 eV/Å. A learned potential proposes how the ions follow a strain or a field, and directions in which it slides are pinned. That can leave one cell's modulus a fifth too high. The moduli are Voigt's averages, an upper bound. Neighbours are counted within 0.4 Å of the sum of their covalent radii but not across four-membered rings, and their means are over the atoms. The mean bond length averages each kind of bond's median. The formation energy is from the elements' crystals and molecules, whose runs had their own cutoff and k-meshes, with no correction. The electrons' responses are plain r²SCAN's. The spectrum is of independent electrons on a finer mesh, with the empty bands raised by HSE06's shift. Tauc's line is fitted where α is 100,000 to 400,000 per cm. The index is at 1550 nm, from that spectrum alone. The index leaves out the defects' absorption, below the Tauc gap or under 0.25 eV in r²SCAN. A nearly gapless cell's index can be a fifth from the others'.", "check_against_measurements": {"summary": "Against measurements on chalcogenide films and glasses, this method's mean error, and its root-mean-square error in a change, were: density 3% low and 4% (32 cases, and 1 with no value); Young's modulus 14% low and 20% (32 cases); index 7% high and 11% (18 cases); dielectric constant κ 4% high and 24% (8 cases, and 2 with no value); Tauc gap 22% low and 29% (27 cases). Over amorphous materials of all sorts, they were 1% high and 2% for 50 bond lengths, and 1% high and 13% for 53 coordination numbers. Between like materials the Tauc gap did no better than predicting no change. There were too few cases to judge dielectric constant κ. No formation energy or thermal conductivity was compared.", "properties": {"density": {"bar": "met", "least_change_taken_as_resolved": "10%"}, "Young's modulus": {"bar": "missed, with an error in a change of 20%, against a bar of 13% and 44% for predicting no change", "least_change_taken_as_resolved": "22%"}, "refractive index": {"bar": "missed, with an error in a change of 11%, against a bar of 3.5% and 22% for predicting no change", "least_change_taken_as_resolved": "13%"}, "mean bond length": {"bar": "missed, with an error in a change of 2.7% among films, against a bar of 2% and 22% for predicting no change", "least_change_taken_as_resolved": "4%"}, "mean coordination number": {"bar": "missed, with an error in a change of 13% (15% among films), against a bar of 10% and 69% for predicting no change", "least_change_taken_as_resolved": "17%"}}, "failed": {"Tauc gap, between like materials": "an error in a change of 29%, against a bar of 9% and 24% for predicting no change"}}, "atoms_in_the_cell": {"Ge": 35, "Sb": 32, "Te": 33}, "density_g_per_cm3": 5.676, "youngs_modulus_gpa": 27.044, "mean_coordination": 3.06, "mean_bond_length_angstrom": 2.74, "formation_energy_ev_per_atom": 0.098, "bulk_modulus_gpa": 22.122, "shear_modulus_gpa": 10.431, "failures": [], "structure_from_the_learned_potential": {"cubic_cell_side_angstrom": 14.396, "positions_angstrom": {"Ge": [[0.602, 13.496, 1.857], [11.972, 9.029, 2.217], [4.178, 1.315, 8.728], [14.365, 11.208, 4.884], [1.289, 4.052, 7.461], [10.2, 8.738, 0.434], [3.689, 10.339, 5.691], [14.289, 13.269, 12.634], [2.619, 3.212, 11.924], [13.194, 0.836, 11.633], [4.119, 4.649, 5.232], [10.347, 13.507, 0.799], [6.587, 13.959, 5.792], [8.014, 2.888, 8.08], [8.675, 3.815, 12.56], [6.211, 2.206, 3.106], [13.745, 8.496, 13.207], [1.609, 11.677, 3.083], [0.38, 11.534, 10.946], [11.778, 1.873, 13.477], [11.015, 13.177, 4.808], [2.267, 6.458, 0.914], [10.431, 4.707, 1.644], [8.313, 0.764, 0.303], [1.493, 9.792, 1.633], [1.563, 7.689, 2.914], [1.25, 9.436, 11.949], [11.981, 2.341, 8.423], [0.676, 2.067, 10.663], [10.706, 9.097, 5.779], [3.456, 8.356, 4.245], [13.665, 9.932, 0.741], [9.364, 7.6, 4.122], [3.9, 6.97, 6.243], [12.837, 9.269, 4.568]], "Sb": [[12.703, 11.095, 9.324], [3.376, 0.09, 11.091], [4.035, 12.358, 3.944], [8.671, 10.872, 14.266], [10.853, 11.085, 11.604], [3.196, 7.681, 10.957], [3.119, 4.007, 1.525], [2.619, 14.306, 5.507], [5.815, 5.767, 10.638], [10.056, 1.29, 4.411], [4.229, 7.505, 13.737], [5.869, 1.212, 13.654], [10.598, 7.846, 8.168], [2.0, 14.235, 14.065], [13.996, 6.826, 4.874], [5.368, 9.069, 7.434], [11.767, 5.578, 6.789], [7.167, 4.704, 6.282], [7.03, 8.566, 4.868], [0.337, 0.862, 3.818], [6.98, 9.533, 12.294], [7.491, 13.73, 9.887], [8.684, 6.907, 1.495], [12.971, 12.451, 0.415], [14.355, 6.015, 14.054], [7.7, 11.303, 4.093], [10.374, 11.627, 2.792], [5.498, 8.178, 2.508], [9.721, 5.057, 4.86], [13.441, 13.54, 5.814], [2.338, 12.425, 9.368], [11.247, 8.282, 12.322]], "Te": [[8.019, 6.896, 12.134], [4.845, 1.756, 5.584], [4.368, 10.213, 10.055], [11.628, 1.309, 1.922], [8.508, 10.55, 10.095], [4.49, 0.693, 1.666], [3.515, 3.95, 9.022], [0.977, 2.506, 14.252], [6.514, 2.149, 10.13], [9.784, 11.538, 6.562], [7.546, 6.591, 8.272], [13.224, 8.338, 9.184], [5.624, 13.091, 12.218], [13.693, 4.038, 9.52], [1.172, 0.672, 8.459], [11.761, 14.394, 9.561], [6.332, 11.095, 1.488], [12.559, 2.421, 5.923], [10.071, 3.978, 9.245], [5.503, 5.267, 3.033], [9.484, 1.172, 12.261], [5.62, 12.731, 8.049], [1.716, 4.145, 4.072], [12.656, 6.396, 2.26], [2.839, 10.487, 13.854], [4.893, 4.739, 13.309], [1.367, 10.377, 6.908], [11.243, 4.532, 13.279], [8.775, 0.519, 7.224], [7.944, 3.353, 0.835], [1.254, 5.54, 11.556], [7.791, 0.013, 3.106], [1.54, 6.811, 7.425]]}}, "structure_relaxed_by_dft": {"cubic_cell_side_angstrom": 14.605, "positions_angstrom": {"Ge": [[0.645, 13.592, 1.782], [12.066, 9.141, 2.224], [4.059, 1.3, 8.608], [14.446, 11.383, 4.845], [1.175, 4.272, 7.601], [10.342, 8.858, 0.411], [3.534, 10.52, 5.826], [14.506, 13.333, 12.73], [2.689, 3.089, 12.204], [13.456, 0.77, 11.794], [4.384, 4.746, 6.0], [10.637, 13.629, 0.55], [6.776, 14.166, 5.686], [8.045, 3.162, 8.032], [8.691, 3.922, 12.554], [5.936, 2.134, 2.812], [14.029, 8.45, 13.443], [1.549, 11.762, 3.104], [0.535, 11.526, 11.134], [11.859, 1.995, 13.422], [11.184, 13.457, 4.728], [2.267, 6.402, 1.186], [10.401, 4.833, 1.515], [8.491, 0.902, 0.16], [1.331, 9.801, 1.777], [1.674, 7.777, 3.135], [1.393, 9.392, 12.228], [12.206, 2.432, 8.616], [0.717, 2.105, 10.808], [10.922, 9.299, 5.747], [3.545, 8.434, 4.527], [13.791, 9.935, 0.732], [9.497, 7.831, 4.14], [3.895, 7.172, 6.602], [13.054, 9.353, 4.535]], "Sb": [[13.004, 11.138, 9.534], [3.465, 0.065, 11.104], [3.944, 12.407, 3.955], [8.846, 11.019, 14.401], [11.192, 11.176, 11.846], [3.456, 7.52, 11.547], [3.413, 4.155, 2.2], [2.569, 14.437, 5.461], [6.024, 5.516, 11.311], [10.232, 1.42, 4.433], [4.294, 7.551, 14.368], [5.961, 1.175, 13.663], [10.555, 8.188, 8.226], [2.038, 14.284, 14.139], [14.321, 6.899, 4.787], [5.293, 9.373, 7.59], [11.583, 5.724, 7.186], [7.17, 5.338, 6.638], [7.283, 9.024, 5.018], [0.346, 0.807, 3.721], [7.101, 9.815, 12.446], [7.648, 13.987, 9.91], [8.738, 7.078, 1.518], [13.22, 12.511, 0.334], [14.578, 5.961, 14.416], [7.838, 11.66, 3.9], [10.569, 11.876, 2.7], [5.598, 8.277, 2.816], [9.647, 5.286, 5.105], [13.611, 13.776, 5.739], [2.463, 12.496, 9.47], [11.506, 8.334, 12.526]], "Te": [[8.04, 7.143, 12.59], [4.826, 1.567, 5.381], [4.266, 10.257, 10.139], [11.966, 1.287, 1.415], [8.801, 10.734, 10.324], [4.588, 0.28, 1.358], [3.563, 4.017, 8.87], [1.117, 2.332, 14.342], [6.56, 2.172, 9.976], [10.081, 11.759, 6.503], [7.664, 6.863, 8.906], [13.2, 8.332, 9.402], [5.817, 13.301, 12.116], [13.827, 4.138, 9.864], [1.209, 0.694, 8.618], [12.035, 0.024, 9.68], [6.534, 11.187, 1.401], [12.78, 2.48, 6.12], [10.21, 4.185, 9.275], [5.677, 5.454, 3.443], [9.577, 1.348, 12.187], [5.941, 12.934, 7.996], [1.919, 4.145, 4.674], [12.746, 6.441, 2.238], [2.876, 10.338, 14.293], [4.991, 4.653, 13.855], [1.169, 10.64, 6.973], [11.255, 4.661, 13.425], [8.922, 0.876, 7.015], [7.893, 3.526, 0.575], [1.45, 5.519, 11.871], [7.97, 0.319, 2.978], [1.421, 7.033, 7.522]]}}, "run_times": ["melt and quench on a learned NEP in LAMMPS, and an anneal on PET-MAD-S 1.6, 6 runs (100 atoms): 1,016 to 1,062 s each on 4 vCPUs (AMD EPYC).", "r²SCAN+rVV10 relaxation in VASP, 6 runs (100 atoms): 402 to 2,094 s each on 16 vCPUs (AMD EPYC).", "r²SCAN response to a field in VASP, 2 runs (100 atoms): 2,212 to 3,080 s each on 16 vCPUs (AMD EPYC).", "r²SCAN+rVV10 force constants in VASP, 2 runs (100 atoms): 431 to 471 s each on 16 vCPUs (AMD EPYC).", "r²SCAN+rVV10 elastic constants in VASP, 6 runs (100 atoms): 649 to 1,046 s each on 16 vCPUs (AMD EPYC, Intel Xeon).", "HSE06 levels in VASP, 4 runs (100 atoms): 134 to 243 s each on 16 vCPUs (AMD EPYC).", "r²SCAN optical spectrum in VASP, 4 runs (100 atoms): 338 to 416 s each on 16 vCPUs (AMD EPYC, Intel Xeon).", "r²SCAN response to a field in VASP, with no result, 2 runs: 61 to 67 s each on 16 vCPUs (AMD EPYC, Intel Xeon)."]}